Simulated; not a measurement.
{"formula": "Ba3VO5", "space_group": "P4/ncc", "property": "electronic permittivity and Born charges", "method": {"name": "HSE06 perturbation theory, with the ions held, on the structure from r²SCAN+U (U = 1 eV on V), in its magnetic order", "program": "dft", "known_error": "In our tests of HSE06 on 15 magnetic insulators, beside four in which it gave no value or didn't finish, the electronic permittivity was typically 6% from the measured one, and no crystal's mean error was much over 10%, except in two compounds of Eu, whose values were 20 and 51% too high."}, "notes": ["The indices and the reflectance, at normal incidence, hold well below the gap and above the vibrations, and the polarisability is by Clausius and Mossotti's relation. A single permittivity is a mean over directions, and the single index and the reflectance follow from the mean electronic permittivity. The principal indices are listed lowest first, and the birefringence is their spread.", "Tensors have x along a and y in the plane of a and b, and a Born tensor is that of the atom at its site's listed position, with a row for each direction of the field. An element's sites are numbered in the structure's order.", "The remaining notes are on the crystal's structure and ground state.", "r²SCAN+U can choose the wrong magnetic order, or give one to a crystal that really has none.", "A U can give moments to a compound with one d electron that really has none, as it does the metal SrVO₃, and VO₂, whose ions really pair."], "caution": "Some of these results are doubtful; see the notes after them.", "values": {"electronic_permittivity": 3.78, "refractive_index": 1.94, "principal_refractive_indices": [1.935, 1.935, 1.962], "birefringence": 0.027, "reflectance_below_the_gap": 0.103, "electronic_polarisability_Å3_per_formula_unit": 18.2, "electronic_permittivity_tensor": [[3.74, 0, 0], [0, 3.74, 0], [0, 0, 3.85]], "born_charges_e": [{"site": "Ba1", "mean": 2.69, "tensor": [[2.68, 0.01, 0], [-0.01, 2.68, 0], [0, 0, 2.72]]}, {"site": "Ba2", "mean": 2.8, "tensor": [[2.79, -0.05, 0.08], [-0.05, 2.79, 0.08], [-0.01, -0.01, 2.8]]}, {"site": "V", "mean": 3.55, "tensor": [[3.6, -0.04, 0], [0.04, 3.6, 0], [0, 0, 3.46]]}, {"site": "O1", "mean": -2.65, "tensor": [[-2.71, -0.29, 0], [0.29, -2.71, 0], [0, 0, -2.54]]}, {"site": "O2", "mean": -2.3, "tensor": [[-2.44, -0.51, -0.79], [-0.52, -2.14, -0.61], [-0.73, -0.64, -2.31]]}]}, "structure": {"origin_choice": 2, "cell": {"a": 7.287, "c": 11.93}, "sites": [["Ba", "4c", 0.25, 0.25, -0.0037], ["Ba", "8f", 0.0685, 0.9315, 0.25], ["V", "4b", 0.75, 0.25, 0], ["O", "4c", 0.25, 0.25, 0.2778], ["O", "16g", 0.0992, 0.6327, 0.4056]], "relaxed_in": "r²SCAN+U (U = 1 eV on V)", "starting_structure": "a guess, made by putting other elements into another crystal's structure, and relaxing or resizing it with learned potentials"}, "ground_state": {"method": "r²SCAN+U", "program": "dft", "energy_above_hull_meV_per_atom": 0, "magnetic_order": "antiferromagnetic", "kind_of_order_is_decided_in_this_method": false}, "notes_on_the_results": {"notes": ["Where the gap without exact exchange is narrow or closed, as it is here, HSE06's electronic permittivity can be far off.", "The structure's stability wasn't tested in HSE06. In r²SCAN+U a vibration at Γ is imaginary, at 41i cm⁻¹.", "The remaining notes are on the crystal's structure and ground state.", "The magnetic order is undecided, since the lowest states are too close to rank with confidence.", "The gap depends on the order: in r²SCAN+U and on the same k-points, another state, with a net moment of 0.5 μB per formula unit, has a gap that is 0.08 eV narrower."]}, "run_times": {"this_property": ["HSE06 single point (36 atoms, 18 k-points, spin-polarised): 10 min on 16 vCPUs (AMD EPYC).", "HSE06 DFPT permittivity and Born charges with their ground state (36 atoms, 18 k-points, further k-points of its own for the field's response, spin-polarised): 15 min on 32 vCPUs (AMD EPYC).", "Together these used 11 vCPU-hours."]}}